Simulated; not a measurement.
{"formula": "CuGaI3Br", "space_group": "P1", "property": "effective masses", "method": {"name": "r²SCAN+rVV10 without spin–orbit coupling or phonons, as the bare bands' conductivity masses, averaged over each edge's carriers at 300 K", "program": "The DFT code and BoltzTraP2 26.3.1", "known_error": "In our tests against HSE06 with spin–orbit coupling, r²SCAN's mean masses were 8% off for the electrons of 12 semiconductors and 13% off for the holes of nine, which were mostly too light."}, "notes": ["A carrier's mass is the harmonic mean over directions.", "The distance to the next band is the least at one k-point, among the states within 0.1 eV of the edge.", "Spin–orbit coupling on its heavy atoms can change the masses markedly.", "Coordinates of k are in the reciprocal axes of the conventional cell.", "The remaining notes are on the crystal's structure and ground state.", "r²SCAN binds monovalent Cu in halides too weakly against divalent Cu and the metal, by 0.3 to 0.5 eV for each Cu atom in our tests against measurement. So it makes the real CuCl, CuBr and CuI unstable, and halides with less Cu too stable.", "r²SCAN+rVV10 puts Cu's and Ag's filled d levels too high, so such a compound's gap is typically 1 to 2 eV too narrow, and can close.", "With spin–orbit coupling a gap in r²SCAN+rVV10 is usually too narrow, so it needn't be nearer the real one than the gap without."], "structure": {"cell": {"a": 5.954, "b": 6.022, "c": 6.995, "alpha": 115.35, "beta": 114.37, "gamma": 89.74}, "sites": [["Cu", "1a", 0, 0, 0], ["Ga", "1a", 0.2424, 0.7493, 0.5073], ["I", "1a", 0.3762, 0.3772, 0.2516], ["I", "1a", 0.6135, 0.129, 0.7582], ["I", "1a", 0.8628, 0.8644, 0.246], ["Br", "1a", 0.1309, 0.644, 0.7527]], "relaxed_in": "r²SCAN+rVV10", "starting_structure": "a calculated one from the Open Quantum Materials Database"}, "values": {"electron_mass_mₑ": 0.88, "electron_masses_by_direction_mₑ": {"at 5° from [1−10]": 0.64, "at 6° from [110]": 0.84, "normal to the ab plane": 1.5}, "electron_density_of_states_mass_mₑ": 0.93, "effective_density_of_conduction_states_at_300_K_per_cm3": 2.3e+19, "conduction_bottom_at": "zone-boundary point k = (0.5, 0.5, −0.5)", "distance_to_the_next_conduction_band_eV": 1.5, "hole_mass_mₑ": 2.2, "hole_masses_by_direction_mₑ": {"at 13° from [11−1]": 1.3, "at 20° from [111]": 2.6, "at 22° from [1−10]": 4.5}, "hole_density_of_states_mass_mₑ": 3.5, "effective_density_of_valence_states_at_300_K_per_cm3": 1.6e+20, "valence_top_at": "Γ", "distance_to_the_next_valence_band_eV": 0.01}, "ground_state": {"method": "r²SCAN+rVV10", "program": "dft", "energy_above_hull_meV_per_atom": 4, "magnetic_order": "none"}, "run_times": {"this_property": ["r²SCAN+rVV10 single point with band energies, 5 runs (6 atoms, 4×4×4 k-mesh): from 10 s (bands at 148 k-points) to 21 s (bands at 320 k-points) on 16 vCPUs (Intel Xeon), summing to 76 s.", "BoltzTraP2, band interpolation and Boltzmann transport (6 atoms, 4 bands, 668 irreducible k-points): 8 s on 4 vCPUs (AMD EPYC).", "Together these used 21 vCPU-minutes."]}}